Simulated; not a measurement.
{"formula": "Mo2Te3S", "space_group": "P3m1", "property": "spin–orbit splittings at the band edges", "method": {"name": "r²SCAN with spin–orbit coupling", "program": "dft", "known_error": "In our tests on 11 semiconductors with no atom heavier than tellurium, r²SCAN's split-off energies were typically 5% under the measured ones (in Carrier and Wei, arXiv:cond-mat/0403409), while its gaps are usually too narrow, and its spin splittings have had only one test against measurement (Sakano et al., arXiv:1205.3005)."}, "notes": ["The bands, and so the gap, were made self-consistent with spin–orbit coupling, with no atom moved."], "caution": "Some of these results are doubtful; see the notes after them.", "structure": {"cell": {"a": 3.444, "c": 13.727}, "sites": [["Mo", "1a", 0, 0, 0], ["Mo", "1b", "1/3", "2/3", 0.4751], ["Te", "1a", 0, 0, 0.3413], ["Te", "1a", 0, 0, 0.6083], ["Te", "1b", "1/3", "2/3", 0.8647], ["S", "1b", "1/3", "2/3", 0.1049]], "relaxed_in": "r²SCAN+rVV10", "starting_structure": "a calculated one from the Open Quantum Materials Database"}, "values": {"r²SCAN_gap_without_the_coupling_eV": 0.27, "r²SCAN_gap_with_the_coupling_eV": 0.26, "valence_top_at": "Γ", "conduction_bottom_at": "H", "valence_spin_splitting_meV": 0, "valence_spin_splitting_coefficient_α_eV_Å": 0.12, "conduction_spin_splitting_meV": 27}, "ground_state": {"method": "r²SCAN+rVV10", "program": "dft", "energy_above_hull_meV_per_atom": 52, "magnetic_order": "none"}, "notes_on_the_results": {"notes": ["r²SCAN's gap with the coupling, 0.26 eV, is well under HSE06's with spin–orbit coupling, 0.54, which can make the spin splittings many times too large.", "Without the coupling, neither edge is a threefold level that lies clear of the other bands, so no split-off energy is given.", "Spins at the valence edge: the band's two branches lie within 1 meV of each other. Near Γ they part by 2αk, with a linear coefficient α of 0.12 eV Å across [0 0 1] and next to nothing along it. The spins circle round the point at right angles to k, in Rashba's pattern. Their component along any one axis makes up at most 50% of their squared length, with each direction of k weighted by its splitting squared. Rashba's pattern makes up 100% of the spins' squared length, with the same weights.", "Spins at the conduction edge: the band's two branches lie 27 meV apart, with their spins along [0 0 1]. The edge is a valley away from the k-points at which time reversal makes them meet, so it has no linear coefficient.", "The remaining notes are on the crystal's structure and ground state.", "In r²SCAN+rVV10, a gap as narrow as this crystal's is often half the real one, or less."]}, "run_times": {"this_property": ["r²SCAN single point, 2 runs (6 atoms): 7 s (98 k-points) and 11 s (288 k-points) on 4 vCPUs (AMD EPYC).", "r²SCAN single point with band energies, 2 runs (6 atoms, 225 k-points): 10 s (bands at 16 k-points) and 24 s (bands at 116 k-points) on 4 vCPUs (AMD EPYC).", "r²SCAN+SOC single point with band energies (6 atoms, 144 k-points, with a search for the band edges over many further k-points): 19 s on 16 vCPUs (AMD EPYC).", "Together these used 8.5 vCPU-minutes."]}}